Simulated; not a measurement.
{"formula": "K2LiLuAs2", "space_group": "Ibam", "property": "spin–orbit splittings at the band edges", "method": {"name": "r²SCAN with spin–orbit coupling", "program": "dft", "known_error": "In our tests on 11 semiconductors with no atom heavier than tellurium, r²SCAN's split-off energies were typically 5% under the measured ones (in Carrier and Wei, arXiv:cond-mat/0403409), while its gaps are usually too narrow, and its spin splittings have had only one test against measurement (Sakano et al., arXiv:1205.3005)."}, "notes": ["The bands, and so the gap, were made self-consistent with spin–orbit coupling, with no atom moved.", "The crystal has an inversion, which with time reversal keeps every level twofold, so no band's spins are split.", "Coordinates of k are in the reciprocal axes of the conventional cell.", "The remaining notes are on the crystal's structure and ground state.", "The gap in r²SCAN+rVV10 is typically 20 to 30% too narrow, by our tests."], "structure": {"cell": {"a": 6.686, "b": 14.92, "c": 6.78}, "sites": [["K", "8j", 0.2075, 0.1803, 0], ["Li", "4a", 0, 0, 0.25], ["Lu", "4b", 0.5, 0, 0.25], ["As", "8j", 0.2425, 0.4053, 0]], "relaxed_in": "r²SCAN+rVV10", "starting_structure": "a guess, made by putting other elements into another crystal's structure, and relaxing or resizing it with learned potentials"}, "values": {"r²SCAN_gap_without_the_coupling_eV": 1.67, "r²SCAN_gap_with_the_coupling_eV": 1.67, "valence_top_at": "near k = (0.48, 0.02, 0)", "conduction_bottom_at": "near k = (0.4, 0.98, 0)", "valence_spin_splitting_meV": 0, "valence_spin_splitting_coefficient_α_eV_Å": 0, "conduction_spin_splitting_meV": 0, "conduction_spin_splitting_coefficient_α_eV_Å": 0}, "ground_state": {"method": "r²SCAN+rVV10", "program": "dft", "energy_above_hull_meV_per_atom": 0, "magnetic_order": "none"}, "notes_on_the_results": {"notes": ["Without the coupling, neither edge is a threefold level that lies clear of the other bands, so no split-off energy is given."]}, "run_times": {"this_property": ["r²SCAN single point, 2 runs (12 atoms): 11 s (32 k-points) and 16 s (120 k-points) on 4 vCPUs (AMD EPYC).", "r²SCAN single point with band energies (12 atoms, 32 k-points, bands at 62 k-points): 8 s on 16 vCPUs (AMD EPYC).", "r²SCAN single point with band energies, 2 runs (12 atoms, 32 k-points): 10 s (bands at 10 k-points) and 11 s (bands at 25 k-points) on 4 vCPUs.", "r²SCAN+SOC single point with band energies (12 atoms, 32 k-points, with a search for the band edges over many further k-points): 19 s on 16 vCPUs (AMD EPYC).", "Together these used 10 vCPU-minutes."]}}